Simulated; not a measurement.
{"series": "Selective deposition: each precursor on Si₀.₅Ge₀.₅(100)-(2×1), with one H on each dimer atom", "what_changes": "the precursor", "about": "These values are gathered from the members' own records, and the series may have further members that aren't given here. A pair of members is compared in the methods that have both. The methods disagree on it if two put it in opposite orders, each by more than any stated margin, and it's otherwise too close to tell if one is within that margin. Signs are counted likewise. A percentage is null where the mean size is within the margin. Agreement between methods doesn't show that they're right.", "quantities": [{"quantity": "the whole molecule's adsorption energy, in eV", "methods_and_checks": ["Plane-wave PAW DFT on slabs in the DFT code. Learned potentials proposed the structures, r²SCAN+rVV10 converged them, and any other method is a single point on those. Energies have no zero-point terms. The fastest of the searched reactions is taken for each member, by transition-state theory at 250 °C and 10 Pa, so its sort can change along the series. No rate can exceed the gas's collisions with a site. A star marks what is bound to the surface, and an amorphous face is one small patch, whose sites may not be typical. A product can fall back until its by-product leaves, or until a further step uses it up, which is assumed to take a second. An H atom that splits off an arriving molecule on a metal is assumed not to return. This method's transition states missed our check against measurements: r²SCAN+rVV10 put 18 of 19, mostly of small molecules on silicon and metals, lower against the gas than experiments do, and was off by 0.38 eV on average (76% of their mean size, or 3.7 decades in a rate at 250 °C), and rev-vdW-DF2 by 0.30 eV (59%). A second check judged r²SCAN+rVV10's mean errors by pass marks that we fixed beforehand. Its measurements are mostly of small molecules, and its desorptions mostly of weakly bound ones, near 200 K. The 55 free-energy barriers to desorption from metals were 22% off, mostly too high, which passes, but is no better than guessing one value for all (rev-vdW-DF2 was 30% off, mostly too low, and misses). Without Au and Ag r²SCAN+rVV10's error is 32%, which would miss. The 31 on bare oxides and graphite were 18% off, which passes (rev-vdW-DF2 was 29% off, and misses). The 20 prefactors of desorption were 1.5 decades off, mostly too high, which only just passes, but is no better than guessing one value for all. The 16 free-energy barriers to a first reaction on metals were 26% off, mostly too low, which misses (rev-vdW-DF2 was 26% off, mostly too low, and misses). The 14 free-energy barriers to a layer's decomposition on metals were 51% off, mostly too high, which misses, and is no better than guessing one value for all (rev-vdW-DF2 was 50% off, and misses). The worst was four times too high, in a perfect layer that left its fragments no free site, and 3 more layers gave no value. The 10 chances that a precursor reacts at a collision were 4.2 decades off, too high in 8, which misses, and is no better than guessing one value for all (rev-vdW-DF2 was 4.0 decades off, too high in 8, and misses). About half of those references are our estimates from the dose that saturates a face, whereas the calculation is for its best site. The 12 chances that H₂ or CH₄ reacts at a collision with a metal were 1.6 decades off, too high in 12, which passes (rev-vdW-DF2 was 1.0 decades off, too high in 10, and passes). The 43 full layers' densities were 27% off, which misses. On metals the outcome was right for 42 of 43 molecules that react on heating, and 18 of 27 that leave whole, which misses. Another 5 of its slowest cases hadn't ended. No rate was checked for a precursor of Mo, Ru or Hf, on a native oxide, or for any precursor on a layer. These are calculated steps on ideal slabs, and no forecast of whether or where a film grows, even where the methods agree. A rule that we built on such steps called 22 of 50 published cases of selective deposition rightly (44%), where always saying “no selectivity” gets 25. Our H-terminated SiGe(100) is taken to keep all its H, but a dimer's loss of H₂ costs only 1.7 eV on average in r²SCAN+rVV10. So a hot face has some bare dimers, whose reactions are left out, and can outweigh those that are given."], "members": [{"member": "AsH₃ [arsine]", "r²SCAN+rVV10": -0.22, "rev-vdW-DF2": -0.21, "optB88-vdW": -0.28, "HSE06-D3(BJ)": -0.36, "ωB97M-V": -0.3}, {"member": "BCl₃ [boron trichloride]", "r²SCAN+rVV10": -0.29, "rev-vdW-DF2": -0.27, "optB88-vdW": -0.38, "HSE06-D3(BJ)": -0.39, "ωB97M-V": -0.36}, {"member": "B₂H₆ [diborane]", "r²SCAN+rVV10": -0.2, "rev-vdW-DF2": -0.2, "optB88-vdW": -0.28, "HSE06-D3(BJ)": -0.27, "ωB97M-V": -0.27}, {"member": "GeCl₄ [germanium tetrachloride]", "r²SCAN+rVV10": -0.35, "rev-vdW-DF2": -0.32, "optB88-vdW": -0.46, "HSE06-D3(BJ)": -0.52, "ωB97M-V": -0.46}, {"member": "GeH₄ [germane]", "r²SCAN+rVV10": -0.21, "rev-vdW-DF2": -0.2, "optB88-vdW": -0.27, "HSE06-D3(BJ)": -0.32, "ωB97M-V": -0.28}, {"member": "Ge₂H₆ [digermane]", "r²SCAN+rVV10": -0.37, "rev-vdW-DF2": -0.34, "optB88-vdW": -0.46, "HSE06-D3(BJ)": -0.56, "ωB97M-V": -0.51}, {"member": "Hf(NEtMe)₄ [tetrakis(ethylmethylamido)hafnium]", "note": "The bound molecule comes within 2.4 Å of its periodic image, so its energy includes that contact.", "r²SCAN+rVV10": -0.84, "rev-vdW-DF2": -0.78, "optB88-vdW": -1.1, "HSE06-D3(BJ)": -1.03, "ωB97M-V": -1.01}, {"member": "Hf(NMe₂)₄ [tetrakis(dimethylamido)hafnium]", "r²SCAN+rVV10": -0.69, "rev-vdW-DF2": -0.63, "optB88-vdW": -0.87, "HSE06-D3(BJ)": -0.83, "ωB97M-V": -0.81}, {"member": "HfCl₄ [hafnium tetrachloride]", "r²SCAN+rVV10": -0.51, "rev-vdW-DF2": -0.44, "optB88-vdW": -0.6, "HSE06-D3(BJ)": -0.74, "ωB97M-V": -0.63}, {"member": "HfCp(NMe₂)₃ [(cyclopentadienyl)tris(dimethylamido)hafnium]", "r²SCAN+rVV10": -0.67, "rev-vdW-DF2": -0.62, "optB88-vdW": -0.86, "HSE06-D3(BJ)": -0.83, "ωB97M-V": -0.81}, {"member": "Mo(CO)₆ [hexacarbonylmolybdenum]", "r²SCAN+rVV10": -0.43, "rev-vdW-DF2": -0.36, "optB88-vdW": -0.54, "HSE06-D3(BJ)": -0.57, "ωB97M-V": -0.52}, {"member": "MoCl₅ [molybdenum pentachloride]", "note": "D3's coefficients for Mo switch near these structures, by a step of about 0.10 eV for each such atom, so HSE06-D3(BJ)'s values are less sure.", "r²SCAN+rVV10": -0.83, "rev-vdW-DF2": -0.8, "optB88-vdW": -0.99, "HSE06-D3(BJ)": -1.08}, {"member": "MoF₆ [molybdenum hexafluoride]", "note": "In r²SCAN+rVV10 both the bound molecule and the face have gained spin, so an electron has probably moved between them, and the binding includes that. D3's coefficients for Mo switch near these structures, by a step of about 0.08 eV for each such atom, so HSE06-D3(BJ)'s values are less sure.", "r²SCAN+rVV10": -0.61, "rev-vdW-DF2": -0.59, "optB88-vdW": -0.76, "HSE06-D3(BJ)": -0.58}, {"member": "MoOCl₄ [tetrachlorooxomolybdenum]", "note": "In r²SCAN+rVV10 both the bound molecule and the face have gained spin, so an electron has probably moved between them, and the binding includes that. D3's coefficients for Mo switch near these structures, by a step of about 0.09 eV for each such atom, so HSE06-D3(BJ)'s values are less sure.", "r²SCAN+rVV10": -0.88, "rev-vdW-DF2": -0.84, "optB88-vdW": -1.04, "HSE06-D3(BJ)": -1.01}, {"member": "MoO₂Cl₂ [dichlorodioxomolybdenum]", "r²SCAN+rVV10": -0.46, "rev-vdW-DF2": -0.38, "optB88-vdW": -0.53, "HSE06-D3(BJ)": -0.67}, {"member": "PCl₃ [phosphorus trichloride]", "r²SCAN+rVV10": -0.33, "rev-vdW-DF2": -0.32, "optB88-vdW": -0.44, "HSE06-D3(BJ)": -0.49, "ωB97M-V": -0.41}, {"member": "PH₂(tBu) [(tert-butyl)phosphine]", "r²SCAN+rVV10": -0.35, "rev-vdW-DF2": -0.35, "optB88-vdW": -0.47, "HSE06-D3(BJ)": -0.49, "ωB97M-V": -0.46}, {"member": "PH₃ [phosphine]", "r²SCAN+rVV10": -0.23, "rev-vdW-DF2": -0.22, "optB88-vdW": -0.28, "HSE06-D3(BJ)": -0.33, "ωB97M-V": -0.3}, {"member": "Ru(dmbd)(CO)₃ [tricarbonyl(2,3-dimethylbutadiene)ruthenium]", "note": "D3's coefficients for Ru switch near these structures, by a step of about 0.10 eV for each such atom, so HSE06-D3(BJ)'s values are less sure.", "r²SCAN+rVV10": -0.57, "rev-vdW-DF2": -0.51, "optB88-vdW": -0.73, "HSE06-D3(BJ)": -0.7, "ωB97M-V": -0.7}, {"member": "Ru(tmm)(CO)₃ [tricarbonyl(trimethylenemethane)ruthenium]", "r²SCAN+rVV10": -0.42, "rev-vdW-DF2": -0.39, "optB88-vdW": -0.55, "HSE06-D3(BJ)": -0.54, "ωB97M-V": -0.52}, {"member": "RuCp₂ [bis(cyclopentadienyl)ruthenium]", "r²SCAN+rVV10": -0.58, "rev-vdW-DF2": -0.52, "optB88-vdW": -0.69, "HSE06-D3(BJ)": -0.7, "ωB97M-V": -0.68}, {"member": "RuO₄ [ruthenium tetroxide]", "note": "The search for poses also met a reacted state (RuO₄ → RuO₂* + O* + O*) at about -4.4 eV in r²SCAN+rVV10, below the bound molecule and every product on the surface that is given. No path to it is given, so the molecule may be held more firmly than these values and rates suggest.", "r²SCAN+rVV10": -0.54, "rev-vdW-DF2": -0.51, "optB88-vdW": -0.64, "HSE06-D3(BJ)": -0.55}, {"member": "SiCl₄ [silicon tetrachloride]", "r²SCAN+rVV10": -0.32, "rev-vdW-DF2": -0.3, "optB88-vdW": -0.43, "HSE06-D3(BJ)": -0.49, "ωB97M-V": -0.43}, {"member": "SiHCl₃ [trichlorosilane]", "r²SCAN+rVV10": -0.31, "rev-vdW-DF2": -0.31, "optB88-vdW": -0.42, "HSE06-D3(BJ)": -0.48, "ωB97M-V": -0.4}, {"member": "SiH₂Cl₂ [dichlorosilane]", "r²SCAN+rVV10": -0.3, "rev-vdW-DF2": -0.29, "optB88-vdW": -0.39, "HSE06-D3(BJ)": -0.45, "ωB97M-V": -0.38}, {"member": "SiH₃Cl [chlorosilane]", "r²SCAN+rVV10": -0.27, "rev-vdW-DF2": -0.26, "optB88-vdW": -0.35, "HSE06-D3(BJ)": -0.41, "ωB97M-V": -0.35}, {"member": "SiH₃Me [methylsilane]", "r²SCAN+rVV10": -0.25, "rev-vdW-DF2": -0.25, "optB88-vdW": -0.34, "HSE06-D3(BJ)": -0.37, "ωB97M-V": -0.34}, {"member": "SiH₄ [silane]", "r²SCAN+rVV10": -0.2, "rev-vdW-DF2": -0.2, "optB88-vdW": -0.27, "HSE06-D3(BJ)": -0.31, "ωB97M-V": -0.28}, {"member": "Si₂H₆ [disilane]", "r²SCAN+rVV10": -0.36, "rev-vdW-DF2": -0.35, "optB88-vdW": -0.46, "HSE06-D3(BJ)": -0.55, "ωB97M-V": -0.5}, {"member": "Si₃H₈ [trisilane]", "r²SCAN+rVV10": -0.45, "rev-vdW-DF2": -0.45, "optB88-vdW": -0.59, "HSE06-D3(BJ)": -0.69, "ωB97M-V": -0.63}]}, {"quantity": "the energy of the fastest reaction's top, from the reactants, in eV", "methods_and_checks": ["Plane-wave PAW DFT on slabs in the DFT code. Learned potentials proposed the structures, r²SCAN+rVV10 converged them, and any other method is a single point on those. Energies have no zero-point terms. The fastest of the searched reactions is taken for each member, by transition-state theory at 250 °C and 10 Pa, so its sort can change along the series. No rate can exceed the gas's collisions with a site. A star marks what is bound to the surface, and an amorphous face is one small patch, whose sites may not be typical. A product can fall back until its by-product leaves, or until a further step uses it up, which is assumed to take a second. An H atom that splits off an arriving molecule on a metal is assumed not to return. This method's transition states missed our check against measurements: r²SCAN+rVV10 put 18 of 19, mostly of small molecules on silicon and metals, lower against the gas than experiments do, and was off by 0.38 eV on average (76% of their mean size, or 3.7 decades in a rate at 250 °C), and rev-vdW-DF2 by 0.30 eV (59%). A second check judged r²SCAN+rVV10's mean errors by pass marks that we fixed beforehand. Its measurements are mostly of small molecules, and its desorptions mostly of weakly bound ones, near 200 K. The 55 free-energy barriers to desorption from metals were 22% off, mostly too high, which passes, but is no better than guessing one value for all (rev-vdW-DF2 was 30% off, mostly too low, and misses). Without Au and Ag r²SCAN+rVV10's error is 32%, which would miss. The 31 on bare oxides and graphite were 18% off, which passes (rev-vdW-DF2 was 29% off, and misses). The 20 prefactors of desorption were 1.5 decades off, mostly too high, which only just passes, but is no better than guessing one value for all. The 16 free-energy barriers to a first reaction on metals were 26% off, mostly too low, which misses (rev-vdW-DF2 was 26% off, mostly too low, and misses). The 14 free-energy barriers to a layer's decomposition on metals were 51% off, mostly too high, which misses, and is no better than guessing one value for all (rev-vdW-DF2 was 50% off, and misses). The worst was four times too high, in a perfect layer that left its fragments no free site, and 3 more layers gave no value. The 10 chances that a precursor reacts at a collision were 4.2 decades off, too high in 8, which misses, and is no better than guessing one value for all (rev-vdW-DF2 was 4.0 decades off, too high in 8, and misses). About half of those references are our estimates from the dose that saturates a face, whereas the calculation is for its best site. The 12 chances that H₂ or CH₄ reacts at a collision with a metal were 1.6 decades off, too high in 12, which passes (rev-vdW-DF2 was 1.0 decades off, too high in 10, and passes). The 43 full layers' densities were 27% off, which misses. On metals the outcome was right for 42 of 43 molecules that react on heating, and 18 of 27 that leave whole, which misses. Another 5 of its slowest cases hadn't ended. No rate was checked for a precursor of Mo, Ru or Hf, on a native oxide, or for any precursor on a layer. These are calculated steps on ideal slabs, and no forecast of whether or where a film grows, even where the methods agree. A rule that we built on such steps called 22 of 50 published cases of selective deposition rightly (44%), where always saying “no selectivity” gets 25. Our H-terminated SiGe(100) is taken to keep all its H, but a dimer's loss of H₂ costs only 1.7 eV on average in r²SCAN+rVV10. So a hot face has some bare dimers, whose reactions are left out, and can outweigh those that are given."], "members": [{"member": "AsH₃ [arsine]", "note": "Ge–H* + AsH₃ → Ge–AsH₂* + H₂.", "r²SCAN+rVV10": 1.66, "rev-vdW-DF2": 1.45, "optB88-vdW": 1.42, "HSE06-D3(BJ)": 1.64, "ωB97M-V": 2.11}, {"member": "BCl₃ [boron trichloride]", "note": "Ge–H* + BCl₃ → Ge–Cl* + BHCl₂.", "r²SCAN+rVV10": 0.21, "rev-vdW-DF2": 0.11, "optB88-vdW": -0.01, "HSE06-D3(BJ)": 0.05, "ωB97M-V": 0.24}, {"member": "B₂H₆ [diborane]", "note": "Ge–H* + B₂H₆ → Ge–B₂H₅* + H₂.", "r²SCAN+rVV10": 1.06, "rev-vdW-DF2": 1.04, "optB88-vdW": 1.04, "HSE06-D3(BJ)": 0.98, "ωB97M-V": 1.19}, {"member": "GeCl₄ [germanium tetrachloride]", "note": "Ge–H* + GeCl₄ → Ge–Cl* + GeHCl₃. Another proposed path, which might be lower, came to nothing in DFT.", "r²SCAN+rVV10": 0.82, "rev-vdW-DF2": 0.65, "optB88-vdW": 0.49, "HSE06-D3(BJ)": 0.68}, {"member": "GeH₄ [germane]", "note": "Ge–H* + GeH₄ → Ge–GeH₃* + H₂.", "r²SCAN+rVV10": 1.83, "rev-vdW-DF2": 1.58, "optB88-vdW": 1.54, "HSE06-D3(BJ)": 1.71, "ωB97M-V": 2.12}, {"member": "Ge₂H₆ [digermane]", "note": "Ge–H* + Ge₂H₆ → Ge–GeH₂(GeH₃)* + H₂. Another proposed path, which might be lower, came to nothing in DFT.", "r²SCAN+rVV10": 1.61, "rev-vdW-DF2": 1.38, "optB88-vdW": 1.3, "HSE06-D3(BJ)": 1.38, "ωB97M-V": 1.8}, {"member": "Hf(NEtMe)₄ [tetrakis(ethylmethylamido)hafnium]", "note": "Ge–H* + Hf(NEtMe)₄ → Ge–Hf(NEtMe)₃* + HNEtMe. The bound molecule comes within 2.4 Å of its periodic image, so its energy includes that contact.", "r²SCAN+rVV10": -0.52, "rev-vdW-DF2": -0.51, "optB88-vdW": -0.79, "HSE06-D3(BJ)": -0.68, "ωB97M-V": -0.44}, {"member": "Hf(NMe₂)₄ [tetrakis(dimethylamido)hafnium]", "note": "Ge–H* + Hf(NMe₂)₄ → Ge–Hf(NMe₂)₃* + HNMe₂.", "r²SCAN+rVV10": -0.39, "rev-vdW-DF2": -0.38, "optB88-vdW": -0.58, "HSE06-D3(BJ)": -0.5, "ωB97M-V": -0.26}, {"member": "HfCl₄ [hafnium tetrachloride]", "note": "Si–H* + HfCl₄ → Si–Cl* + HfHCl₃. In r²SCAN+rVV10 its products lie 0.53 eV above that top, which can matter more to its rate.", "r²SCAN+rVV10": 0.65, "rev-vdW-DF2": 0.64, "optB88-vdW": 0.53, "HSE06-D3(BJ)": 0.39, "ωB97M-V": 0.61}, {"member": "HfCp(NMe₂)₃ [(cyclopentadienyl)tris(dimethylamido)hafnium]", "note": "Ge–H* + HfCp(NMe₂)₃ → Ge–Hf(C₅H₅)(NMe₂)₂* + HNMe₂.", "r²SCAN+rVV10": -0.41, "rev-vdW-DF2": -0.38, "optB88-vdW": -0.59, "HSE06-D3(BJ)": -0.53, "ωB97M-V": -0.33}, {"member": "Mo(CO)₆ [hexacarbonylmolybdenum]", "note": "Mo(CO)₆ → Mo(CO)₅* + CO.", "r²SCAN+rVV10": 0.95, "rev-vdW-DF2": 1.0, "optB88-vdW": 0.78, "HSE06-D3(BJ)": 0.77, "ωB97M-V": 0.84}, {"member": "MoCl₅ [molybdenum pentachloride]", "note": "Ge–H* + MoCl₅ → Ge–MoCl₄* + HCl. D3's coefficients for Mo switch near these structures, by a step of about 0.10 eV for each such atom, so HSE06-D3(BJ)'s values are less sure.", "r²SCAN+rVV10": -0.27, "rev-vdW-DF2": -0.26, "optB88-vdW": -0.38, "HSE06-D3(BJ)": -0.59}, {"member": "MoF₆ [molybdenum hexafluoride]", "note": "Si–H* + MoF₆ → Si–F* + MoHF₅. In r²SCAN+rVV10 both the bound molecule and the face have gained spin, so an electron has probably moved between them, and the binding includes that. D3's coefficients for Mo switch near these structures, by a step of about 0.08 eV for each such atom, so HSE06-D3(BJ)'s values are less sure.", "r²SCAN+rVV10": 0.26, "rev-vdW-DF2": 0.32, "optB88-vdW": 0.19, "HSE06-D3(BJ)": 0.31}, {"member": "MoOCl₄ [tetrachlorooxomolybdenum]", "note": "MoOCl₄ → MoCl₄* + O*. A stretch of its way has no located saddle, and a higher one may lie there. In its product's settled form a further bond (Mo–O) is 44% longer than in the gas, and so has all but parted. In r²SCAN+rVV10 both the bound molecule and the face have gained spin, so an electron has probably moved between them, and the binding includes that. D3's coefficients for Mo switch near these structures, by a step of about 0.09 eV for each such atom, so HSE06-D3(BJ)'s values are less sure.", "r²SCAN+rVV10": 0.02, "rev-vdW-DF2": 0.19, "optB88-vdW": 0.0, "HSE06-D3(BJ)": -0.2}, {"member": "MoO₂Cl₂ [dichlorodioxomolybdenum]", "note": "Ge–H* + MoO₂Cl₂ → Ge–Cl* + MoHO₂Cl. In r²SCAN+rVV10 its products lie 0.25 eV above that top, which can matter more to its rate. Another reaction is quicker, but mostly turns back (Si–H* + MoO₂Cl₂ → Si–(MoO₂Cl₂·H)*).", "r²SCAN+rVV10": 0.45, "rev-vdW-DF2": 0.4, "optB88-vdW": 0.26, "HSE06-D3(BJ)": 0.19}, {"member": "PCl₃ [phosphorus trichloride]", "note": "Ge–H* + PCl₃ → Ge–Cl* + PHCl₂. Another proposed path, which might be lower, came to nothing in DFT.", "r²SCAN+rVV10": 0.87, "rev-vdW-DF2": 0.76, "optB88-vdW": 0.64, "HSE06-D3(BJ)": 0.81}, {"member": "PH₂(tBu) [(tert-butyl)phosphine]", "note": "PH₂(tBu) → PH(tBu)* + H*.", "r²SCAN+rVV10": 0.51, "rev-vdW-DF2": 0.47, "optB88-vdW": 0.37, "HSE06-D3(BJ)": 0.38, "ωB97M-V": 0.73}, {"member": "PH₃ [phosphine]", "note": "PH₃ → PH₂* + H*, opening one of the face's Si–Ge bonds.", "r²SCAN+rVV10": 1.38, "rev-vdW-DF2": 1.29, "optB88-vdW": 1.24, "HSE06-D3(BJ)": 1.24, "ωB97M-V": 1.58}, {"member": "Ru(dmbd)(CO)₃ [tricarbonyl(2,3-dimethylbutadiene)ruthenium]", "note": "Ge–H* + Ru(dmbd)(CO)₃ → Ge–Ru(CO)₃(dmbd·H)*. Its saddle is very loose, or another motion's. D3's coefficients for Ru switch near these structures, by a step of about 0.10 eV for each such atom, so HSE06-D3(BJ)'s values are less sure.", "r²SCAN+rVV10": 0.82, "rev-vdW-DF2": 0.83, "optB88-vdW": 0.56, "HSE06-D3(BJ)": 0.68, "ωB97M-V": 0.85}, {"member": "Ru(tmm)(CO)₃ [tricarbonyl(trimethylenemethane)ruthenium]", "note": "Ge–H* + Ru(tmm)(CO)₃ → Ge–Ru(CO)₃(tmm·H)*. Its saddle is DFT's version of a proposed path's top, and wasn't joined to the reactants and the product, so a higher one may lie on the way.", "r²SCAN+rVV10": 1.12, "rev-vdW-DF2": 1.0, "optB88-vdW": 0.85, "HSE06-D3(BJ)": 1.06}, {"member": "RuCp₂ [bis(cyclopentadienyl)ruthenium]", "note": "Si–H* + RuCp₂ → Si–Ru(C₅H₅)* + CpH, with further changes of bonds. Bonds other than its own changed too, and the energies include that.", "r²SCAN+rVV10": 1.17, "rev-vdW-DF2": 1.13, "optB88-vdW": 0.98, "HSE06-D3(BJ)": 1.09}, {"member": "RuO₄ [ruthenium tetroxide]", "note": "Si–H* + RuO₄ → Si–(RuO₄·H)*. The search for poses also met a reacted state (RuO₄ → RuO₂* + O* + O*) at about -4.4 eV in r²SCAN+rVV10, below the bound molecule and every product on the surface that is given. No path to it is given, so the molecule may be held more firmly than these values and rates suggest.", "r²SCAN+rVV10": -0.34, "rev-vdW-DF2": -0.37, "optB88-vdW": -0.47, "HSE06-D3(BJ)": -0.31}, {"member": "SiCl₄ [silicon tetrachloride]", "note": "Ge–H* + SiCl₄ → Ge–Cl* + SiHCl₃.", "r²SCAN+rVV10": 1.23, "rev-vdW-DF2": 1.06, "optB88-vdW": 0.93, "HSE06-D3(BJ)": 0.99, "ωB97M-V": 1.29}, {"member": "SiHCl₃ [trichlorosilane]", "note": "Ge–H* + SiHCl₃ → Ge–Cl* + SiH₂Cl₂.", "r²SCAN+rVV10": 1.1, "rev-vdW-DF2": 0.92, "optB88-vdW": 0.78, "HSE06-D3(BJ)": 0.92, "ωB97M-V": 1.17}, {"member": "SiH₂Cl₂ [dichlorosilane]", "note": "Ge–H* + SiH₂Cl₂ → Ge–Cl* + SiH₃Cl.", "r²SCAN+rVV10": 1.06, "rev-vdW-DF2": 0.89, "optB88-vdW": 0.78, "HSE06-D3(BJ)": 0.9, "ωB97M-V": 1.14}, {"member": "SiH₃Cl [chlorosilane]", "note": "Ge–H* + SiH₃Cl → Ge–Cl* + SiH₄.", "r²SCAN+rVV10": 1.31, "rev-vdW-DF2": 1.14, "optB88-vdW": 1.05, "HSE06-D3(BJ)": 1.2, "ωB97M-V": 1.37}, {"member": "SiH₃Me [methylsilane]", "note": "SiH₃Me → SiH₂Me* + H*, opening one of the face's Si–Ge bonds.", "r²SCAN+rVV10": 1.74, "rev-vdW-DF2": 1.57, "optB88-vdW": 1.48, "HSE06-D3(BJ)": 1.65, "ωB97M-V": 1.77}, {"member": "SiH₄ [silane]", "note": "Ge–H* + SiH₄ → Ge–SiH₃* + H₂.", "r²SCAN+rVV10": 1.84, "rev-vdW-DF2": 1.59, "optB88-vdW": 1.57, "HSE06-D3(BJ)": 1.7, "ωB97M-V": 2.07}, {"member": "Si₂H₆ [disilane]", "note": "Si₂H₆ → SiH₂(SiH₃)* + H*, opening one of the face's Si–Ge bonds.", "r²SCAN+rVV10": 1.69, "rev-vdW-DF2": 1.52, "optB88-vdW": 1.42, "HSE06-D3(BJ)": 1.53, "ωB97M-V": 1.71}, {"member": "Si₃H₈ [trisilane]", "note": "Ge–H* + Si₃H₈ → Ge–SiH(SiH₃)₂* + H₂.", "r²SCAN+rVV10": 1.46, "rev-vdW-DF2": 1.19, "optB88-vdW": 1.1, "HSE06-D3(BJ)": 1.17, "ωB97M-V": 1.59}]}, {"quantity": "the fastest reaction's barrier from the bound molecule, in eV"}, {"quantity": "the fastest reaction's effective free-energy barrier G at 250 °C and 10 Pa, in eV, such that its rate for a site is (kT/h) exp(−G/kT)"}]}